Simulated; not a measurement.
{"formula": "SrGa2Al", "space_group": "Pnma", "property": "relaxed structure and formation energy", "method": {"name": "r²SCAN", "program": "dft", "known_error": "On alloys and other crystals with few anions or none in our tests, it missed measured formation enthalpies by 0.05 eV per atom and volumes by 1.5% on average. Its competing phases and elements may have used any of our builds. Put on one zero, their energies agreed within 0.13 meV per atom in nine of ten, but about one magnetic run in fifty ended in another state."}, "notes": ["A learned potential took the relaxation's first steps, and DFT finished it. No distortion of lower symmetry was looked for, except any that an order of spins or orbitals brings, so the crystal may be unstable against one.", "The hull is built from a list of measured and predicted phases of these elements, in the same method. Most of those were relaxed by a learned potential and then loosely by DFT, which in a few left the potential's cell as it was.", "The states at the Fermi level are averaged over about 0.1 eV.", "A label such as Ga1 counts that element's sites, in the structure's order.", "The formation energy is relative to fcc Sr (ferromagnetic in r²SCAN, unlike the real metal; the moments lower that metal by about 8 meV per Sr atom), α-Ga and fcc Al.", "Our list of phases has no other structure of this formula, so none was compared."], "values": {"formation_energy_eV_per_atom": -0.485, "energy_above_hull_meV_per_atom": 12, "cohesive_energy_eV_per_atom": 3.25, "band_gap_eV": 0.0, "states_at_fermi_level_per_eV_per_atom": 0.27, "unenhanced_sommerfeld_coefficient_mJ_per_K2_per_mol_of_atoms": 0.65, "density_g_per_cm3": 4.63, "volume_Å3_per_atom": 22.8, "magnetic_order": "none", "dimensions_of_bonding": 3, "is_polar": false, "nearest_neighbours_Å": {"Ga–Ga": 2.54, "Ga–Al": 2.61, "Sr–Ga": 3.26}, "neighbours": {"Sr": "9 Ga at 3.26 to 3.49 Å and 3 Al (1 at 3.47 and 2 at 3.58 Å)", "Ga1": "2 Ga at 2.54 and 2.57 Å, 3 Al (1 at 2.61 and 2 at 2.72 Å) and 4 Sr (2 at 3.28 and 2 at 3.41 Å)", "Ga2": "2 Ga at 2.54 and 2.57 Å, 2 Al at 2.63 Å and 5 Sr (2 at 3.26, 1 at 3.32 and 2 at 3.49 Å)", "Al": "5 Ga (1 at 2.61, 2 at 2.63 and 2 at 2.72 Å), 2 Al at 3.25 Å and 3 Sr (1 at 3.47 and 2 at 3.58 Å)"}, "lowest_mixture_of_other_formulas": [{"formula": "SrGa2Al2", "space_group": "I4/mmm", "share_of_atoms": 0.625, "formation_energy_eV_per_atom": -0.433, "structure_is_from": "the Materials Project"}, {"formula": "SrGa2", "space_group": "P6/mmm", "share_of_atoms": 0.375, "formation_energy_eV_per_atom": -0.602, "structure_is_from": "the Materials Project"}], "energy_above_that_mixture_meV_per_atom": 12}, "structure": {"cell": {"a": 7.578, "b": 4.195, "c": 11.474}, "sites": [["Sr", "4c", 0.1272, 0.25, 0.1361], ["Ga", "4c", 0.0413, 0.25, 0.6572], ["Ga", "4c", 0.2019, 0.25, 0.8511], ["Al", "4c", 0.1344, 0.25, 0.4382]], "relaxed_in": "r²SCAN", "before_relaxation": {"source": "a calculated one from the Alexandria database", "space_group": "Pnma", "cell": {"a": 7.642, "b": 4.217, "c": 11.577}, "sites": [["Sr", "4c", 0.1295, 0.25, 0.1371], ["Ga", "4c", 0.0399, 0.25, 0.6574], ["Ga", "4c", 0.1979, 0.25, 0.8541], ["Al", "4c", 0.1359, 0.25, 0.4396]]}}, "notes_on_the_results": {"notes": ["The relaxed crystal is itself among the listed phases, one from Alexandria.", "No moments survive from a start with parallel spins.", "Its electrons could fill whole bands, but these overlap the next by at least 1.92 eV."]}, "run_times": {"relaxation_and_ground_state": ["The learned potential PET-MAD, first guess at the structure, which DFT may not use (16 atoms): 14 s on 4 vCPUs (AMD EPYC).", "r²SCAN single point, 2 runs (16 atoms): 16 s (135 k-points, light settings) and 20 s (30 k-points, spin-polarised) on 4 vCPUs (AMD EPYC).", "r²SCAN single point, 2 runs (16 atoms): 12 s (135 k-points, spin-polarised, light settings) and 14 s (240 k-points) on 16 vCPUs (AMD EPYC).", "r²SCAN relaxation (16 atoms, 120 k-points, 6 steps): 20 s on 16 vCPUs (AMD EPYC).", "r²SCAN single point with band energies (16 atoms, 120 k-points, bands at 126 k-points): 14 s on 16 vCPUs (AMD EPYC).", "Together these used 19 vCPU-minutes."]}}